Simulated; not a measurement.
{"formula": "Na3Y2PuSe6", "space_group": "C2/m", "property": "magnetic ground state among collinear orders", "method": {"name": "r²SCAN+rVV10", "program": "dft", "known_error": "On compounds of Ce, Yb and the actinides in our tests, it told rightly whether a magnet has a net moment or is an antiferromagnet in 29 of 41, and gave moments to 30 of 43 that have no magnetic order."}, "notes": ["The moments are spins alone, and a site's is that within a sphere whose radius is about 0.4 of its atom's shortest bond.", "The values with spin–orbit coupling rest on a further run, with no atom moved and the spins started along c. All the others leave it out. A small change in an actinide's spin doesn't show that the coupling matters little.", "A partly filled 5f shell has several states in r²SCAN, and a calculation can end in one that is up to 0.1 eV per atom above the lowest, with another gap and another ranking of the magnetic orders.", "The moments on plutonium are the spins alone, without the orbital moment, which opposes the spin and is usually as large or larger. The real moments on plutonium, and their order, may be quite different, or they may vanish. With five 5f electrons plutonium's real moment is about 1 μB at most, and with six it is zero, so a larger spin here doesn't mean a larger real moment.", "r²SCAN puts the filled 5f levels of plutonium too high and the empty ones too low, so the real gap may be much wider than r²SCAN's.", "With spin–orbit coupling a gap in r²SCAN+rVV10 is usually too narrow, so it needn't be nearer the real one than the gap without."], "caution": "Some of these results are doubtful; see the notes after them.", "values": {"magnetic_order": "antiferromagnetic", "kind_of_order_is_decided_in_this_method": false, "net_moment_μB_per_formula_unit": 0.0, "site_moments_μB": {"Pu": [4.81, -4.81]}, "with_spin_orbit": {"sizes_of_spin_moments_μB": {"Pu": 4.64}}, "without_it_on_the_same_k_points": {"sizes_of_spin_moments_μB": {"Pu": 4.81}}, "list_of_orders": [{"order": "spins opposed in all of the Pu–Pu pairs at 7.19 Å, none at 7.21 Å and none at 7.25 Å", "energy_meV_per_magnetic_atom": -0.1}, {"order": "parallel spins", "energy_meV_per_magnetic_atom": 0}, {"order": "spins opposed in all of the Pu–Pu pairs at 7.19 Å, none at 7.21 Å and all at 7.25 Å", "energy_meV_per_magnetic_atom": 0.0}, {"order": "spins opposed in none of the Pu–Pu pairs at 7.19 Å, none at 7.21 Å and all at 7.25 Å", "energy_meV_per_magnetic_atom": 0.3}, {"order": "the ground state's order (spins opposed in half of the Pu–Pu pairs at 7.19 Å, all at 7.21 Å and none at 7.25 Å)", "energy_meV_per_magnetic_atom": 2.5}]}, "structure": {"cell": {"a": 7.186, "b": 12.472, "c": 7.257, "beta": 109.33}, "sites": [["Na", "2a", 0, 0, 0], ["Na", "4g", 0, 0.3344, 0], ["Y", "4h", 0, 0.1668, 0.5], ["Pu", "2d", 0, 0.5, 0.5], ["Se", "4i", 0.2396, 0, 0.7344], ["Se", "8j", 0.2475, 0.3306, 0.7344]], "relaxed_in": "r²SCAN+rVV10", "starting_structure": "a calculated one from the Alexandria database"}, "ground_state": {"method": "r²SCAN+rVV10", "program": "dft", "energy_above_hull_meV_per_atom": 1}, "notes_on_the_results": {"notes": ["The lowest orders lie so close that the rougher and the final runs rank them differently, so the kind of order isn't decided.", "By their coarse meshes of k-points, the list's energies can be several meV off.", "Spins are opposed in 2/3 of the Pu–Pu pairs at 7.19 Å and in none at 7.26 Å. The spins form alternating (110) layers, 6.0 Å apart. With its spins parallel, the net moment is 5.00 μB per formula unit, which counts the spin outside the spheres too.", "This is the lowest state found from six collinear starts. The list's distances and energies, per Pu, are from rougher runs with fewer k-points, on the structure relaxed from parallel spins. With the two compared states relaxed and with the full k-points, this state lies 1.3 meV per Pu below parallel spins. The order that is lowest in the list has no final run to set against this one, so the pattern of the opposed spins is in doubt. The list leaves out further states, from +1.6 up.", "The ground state's band edges weren't searched for again with spin–orbit coupling, so its gap with that may be too wide."]}}